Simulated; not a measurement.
{"formula": "Zr3TaC4", "space_group": "Cmmm", "property": "shifts of the vibrations at Γ with pressure", "method": {"name": "harmonic modes at Γ, from force constants by perturbation theory in r²SCAN, in cells with 2% less and more volume, with the shape and atoms relaxed", "program": "The DFT code, with our own scripts for the modes and their slopes", "known_error": "In our only test on a metal, Sb, the slope was nearly twice the measured one, while in 14 insulators without moments, half of 62 measured slopes, all under 10 cm⁻¹ per GPa, were met within 0.4."}, "notes": ["A Grüneisen parameter is −d ln ν/d ln V, and a slope is that times the frequency over the bulk modulus, both at zero pressure and 0 K.", "In our tests, two codes' Grüneisen parameters differed by up to 0.15 for lines above 170 cm⁻¹, and mostly by up to 0.4 for those from 90 to 150, and none under 90 was compared. For a line near 90 cm⁻¹ that pressure softens fast, they were −5.9 and −4.4.", "In our tests on 20 non-magnetic metals in r²SCAN, 1.5 times the k-points along each axis changed the highest line's Grüneisen parameter by 3% or less in 18, and by 10 and 14% in the other two.", "The k-points can move a metal's low modes far: in our tests a denser mesh raised one by half in one metal, and made a large imaginary one real in another.", "The values leave out spin–orbit coupling."], "caution": "Some of these results are doubtful; see the notes after them.", "values": {"highest_mode_slope_cm-1_per_GPa": 3.0, "highest_mode_gruneisen_parameter": 1.09, "least_gruneisen_parameter_of_modes_from_50_cm-1": 1.09, "modes": [{"frequency_cm-1": 124, "symmetry": "B1u", "allowed_in": "infrared", "gruneisen_parameter": 3.4, "slope_cm-1_per_GPa": 1.6, "kinetic_energy_and_motion": "Ta 59%, Zr 40%"}, {"frequency_cm-1": 144, "symmetry": "B2u", "allowed_in": "infrared", "gruneisen_parameter": 2.9, "slope_cm-1_per_GPa": 1.6, "kinetic_energy_and_motion": "Zr 51%, Ta 48%"}, {"frequency_cm-1": 164, "symmetry": "B3u", "allowed_in": "infrared", "gruneisen_parameter": 2.3, "slope_cm-1_per_GPa": 1.4, "kinetic_energy_and_motion": "Zr 68%, Ta 31%"}, {"frequency_cm-1": 188, "symmetry": "Au", "allowed_in": "neither Raman nor infrared", "gruneisen_parameter": 2.09, "slope_cm-1_per_GPa": 1.5, "kinetic_energy_and_motion": "Zr 100%"}, {"frequency_cm-1": 199, "symmetry": "B3u", "allowed_in": "infrared", "gruneisen_parameter": 1.66, "slope_cm-1_per_GPa": 1.3, "kinetic_energy_and_motion": "Zr 80%, Ta 19%"}, {"frequency_cm-1": 212, "symmetry": "B1u", "allowed_in": "infrared", "gruneisen_parameter": 1.46, "slope_cm-1_per_GPa": 1.2, "kinetic_energy_and_motion": "Zr 95%"}, {"frequency_cm-1": 243, "symmetry": "B2u", "allowed_in": "infrared", "gruneisen_parameter": 2.2, "slope_cm-1_per_GPa": 2.1, "kinetic_energy_and_motion": "Zr 87%"}, {"frequency_cm-1": 308, "symmetry": "B3u", "allowed_in": "infrared", "gruneisen_parameter": 1.33, "slope_cm-1_per_GPa": 1.6, "kinetic_energy_and_motion": "Zr 88%"}, {"frequency_cm-1": 330, "symmetry": "B2u", "allowed_in": "infrared", "gruneisen_parameter": 1.32, "slope_cm-1_per_GPa": 1.7, "kinetic_energy_and_motion": "Zr 95%"}, {"frequency_cm-1": 464, "symmetry": "B2u", "allowed_in": "infrared", "gruneisen_parameter": 1.83, "slope_cm-1_per_GPa": 3.3, "kinetic_energy_and_motion": "C 89%; stretches Zr–C and Ta–C"}, {"frequency_cm-1": 465, "symmetry": "B1u", "allowed_in": "infrared", "gruneisen_parameter": 1.93, "slope_cm-1_per_GPa": 3.5, "kinetic_energy_and_motion": "C 92%"}, {"frequency_cm-1": 466, "symmetry": "B3u", "allowed_in": "infrared", "gruneisen_parameter": 1.9, "slope_cm-1_per_GPa": 3.5, "kinetic_energy_and_motion": "C 93%; stretches Zr–C and Ta–C"}, {"frequency_cm-1": 524, "symmetry": "Ag", "allowed_in": "Raman", "gruneisen_parameter": 1.66, "slope_cm-1_per_GPa": 3.4, "kinetic_energy_and_motion": "C 100%; stretches Ta–C and Zr–C"}, {"frequency_cm-1": 528, "symmetry": "B3u", "allowed_in": "infrared", "gruneisen_parameter": 1.47, "slope_cm-1_per_GPa": 3.0, "kinetic_energy_and_motion": "C 96%; stretches Zr–C"}, {"frequency_cm-1": 530, "symmetry": "B1u", "allowed_in": "infrared", "gruneisen_parameter": 1.46, "slope_cm-1_per_GPa": 3.0, "kinetic_energy_and_motion": "C 97%; stretches Zr–C"}, {"frequency_cm-1": 534, "symmetry": "B2g", "allowed_in": "Raman", "gruneisen_parameter": 1.61, "slope_cm-1_per_GPa": 3.3, "kinetic_energy_and_motion": "C 100%; stretches Ta–C and Zr–C"}, {"frequency_cm-1": 574, "symmetry": "B3g", "allowed_in": "Raman", "gruneisen_parameter": 1.37, "slope_cm-1_per_GPa": 3.1, "kinetic_energy_and_motion": "C 100%; stretches Zr–C"}, {"frequency_cm-1": 577, "symmetry": "B2u", "allowed_in": "infrared", "gruneisen_parameter": 1.22, "slope_cm-1_per_GPa": 2.7, "kinetic_energy_and_motion": "C 98%; stretches Zr–C"}, {"frequency_cm-1": 584, "symmetry": "B1g", "allowed_in": "Raman", "gruneisen_parameter": 1.36, "slope_cm-1_per_GPa": 3.1, "kinetic_energy_and_motion": "C 100%; stretches Zr–C"}, {"frequency_cm-1": 676, "symmetry": "Ag", "allowed_in": "Raman", "gruneisen_parameter": 1.24, "slope_cm-1_per_GPa": 3.3, "kinetic_energy_and_motion": "C 100%; stretches Ta–C and Zr–C"}, {"frequency_cm-1": 708, "symmetry": "B1g", "allowed_in": "Raman", "gruneisen_parameter": 1.09, "slope_cm-1_per_GPa": 3.0, "kinetic_energy_and_motion": "C 100%; stretches Zr–C"}], "bulk_modulus_GPa": 257, "percent_change_of_axes_for_1_percent_of_volume": {"a": 0.33, "b": 0.34, "c": 0.33}}, "structure": {"cell": {"a": 6.575, "b": 9.274, "c": 3.28}, "sites": [["Zr", "2a", 0, 0, 0], ["Zr", "4f", 0.25, 0.25, 0.5], ["Ta", "2b", 0.5, 0, 0], ["C", "4h", 0.2601, 0, 0.5], ["C", "4i", 0, 0.2557, 0]], "relaxed_in": "r²SCAN", "starting_structure": "a calculated one from the Alexandria database"}, "ground_state": {"method": "r²SCAN", "program": "dft", "energy_above_hull_meV_per_atom": 1, "magnetic_order": "none"}, "notes_on_the_results": {"notes": ["If it's really a metal, free electrons largely hide the infrared lines.", "A separate calculation of its harmonic spectrum, by frozen waves, found no imaginary mode at its own wavevectors."]}, "run_times": {"this_property": ["r²SCAN relaxation in a fixed cell, 6 runs (8 atoms, 864 k-points): from 5 s (1 step) to 14 s (3 steps) on 16 vCPUs, summing to 55 s.", "r²SCAN DFPT Γ-point phonons with their ground state, 3 runs (8 atoms, 864 k-points): 3.4 to 5.7 min each on 16 vCPUs, summing to 13 min.", "Together these used 3.7 vCPU-hours."]}}